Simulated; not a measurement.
{"formula": "Bi2FeAlO6", "space_group": "R3", "property": "electronic permittivity and Born charges", "method": {"name": "HSE06 perturbation theory, with the ions held, on the structure from r²SCAN+U (U = 2.5 eV on Fe), in its magnetic order and averaged over that order's domains", "program": "dft", "known_error": "In our tests of HSE06 on 15 magnetic insulators, beside four in which it gave no value or didn't finish, the electronic permittivity was typically 6% from the measured one, and no crystal's mean error was much over 10%, except in two compounds of Eu, whose values were 20 and 51% too high."}, "notes": ["The indices and the reflectance, at normal incidence, hold well below the gap and above the vibrations, and the polarisability is by Clausius and Mossotti's relation. A single permittivity is a mean over directions, and the single index and the reflectance follow from the mean electronic permittivity. The principal indices are listed lowest first, and the birefringence is their spread.", "Tensors have x along a and y in the plane of a and b, and a Born tensor is that of the atom at its site's listed position, with a row for each direction of the field. An element's sites are numbered in the structure's order.", "The structure's stability wasn't tested in HSE06.", "The values leave out spin–orbit coupling.", "The remaining notes are on the crystal's structure and ground state.", "In our tests on oxides, the gap in r²SCAN with a U missed measured ones by 0.5 eV on average, and was about as often too wide as too narrow.", "r²SCAN+U can choose the wrong magnetic order, or give one to a crystal that really has none."], "structure": {"cell": {"a": 5.488, "c": 13.665}, "sites": [["Bi", "3a", 0, 0, 0], ["Bi", "3a", 0, 0, 0.4974], ["Fe", "3a", 0, 0, 0.2234], ["Al", "3a", 0, 0, 0.7188], ["O", "9b", 0.1143, 0.7755, 0.7861], ["O", "9b", 0.124, 0.3573, 0.2907]], "relaxed_in": "r²SCAN+U (U = 2.5 eV on Fe)", "starting_structure": "a calculated one from the Open Quantum Materials Database"}, "values": {"electronic_permittivity": 5.64, "refractive_index": 2.38, "principal_refractive_indices": [2.322, 2.402, 2.402], "birefringence": 0.08, "reflectance_below_the_gap": 0.166, "electronic_polarisability_Å3_per_formula_unit": 17.2, "electronic_permittivity_tensor": [[5.77, 0, 0], [0, 5.77, 0], [0, 0, 5.39]], "born_charges_e": [{"site": "Bi1", "mean": 4.69, "tensor": [[4.7, -0.21, 0], [0.21, 4.7, 0], [0, 0, 4.68]]}, {"site": "Bi2", "mean": 4.84, "tensor": [[5.11, 0.3, 0], [-0.3, 5.11, 0], [0, 0, 4.29]]}, {"site": "Fe", "mean": 3.68, "tensor": [[3.81, -0.26, 0], [0.26, 3.81, 0], [0, 0, 3.42]]}, {"site": "Al", "mean": 3.47, "tensor": [[3.54, -0.02, 0], [0.02, 3.54, 0], [0, 0, 3.33]]}, {"site": "O1", "mean": -2.74, "tensor": [[-2.99, 0.08, 0.35], [-0.18, -2.55, 0.34], [0.26, 0.41, -2.67]]}, {"site": "O2", "mean": -2.82, "tensor": [[-2.61, -0.08, 0.58], [0.05, -3.28, 0.09], [0.59, -0.1, -2.57]]}]}, "ground_state": {"method": "r²SCAN+U", "program": "dft", "energy_above_hull_meV_per_atom": 45, "magnetic_order": "antiferromagnetic"}, "run_times": {"this_property": ["HSE06 single point (20 atoms, 24 k-points, spin-polarised): 59 s on 16 vCPUs (Intel Xeon).", "HSE06 DFPT permittivity and Born charges with their ground state (20 atoms, 24 k-points, further k-points of its own for the field's response, spin-polarised): 9.3 min on 32 vCPUs (Intel Xeon).", "Together these used 5.2 vCPU-hours."]}}